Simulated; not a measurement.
{"formula": "Co2ZnC", "space_group": "R-3m", "property": "orbital make-up of the electronic states", "method": {"name": "r²SCAN, with Löwdin's projections of the states", "program": "our DFT code", "known_error": "In our tests on 61 crystals, our DFT code and VASP agreed within 0.05 eV on a centre and 1 point on a share nine times in ten, but another choice of orbitals often changes a share by 10 to 60% of itself, and typically moves a centre by 0.1 eV, or by 0.3 for an early metal's d and 0.7 for a metal's p."}, "notes": ["Our DFT code projects the states on free atoms' orbitals, made orthogonal by Löwdin's method, and our own script averages over energy, so counts and shares are approximate.", "A shell's centre is the mean energy of the middle 80% of its filled states, over all its element's atoms, and its marks are the means around their 10% and 90% points. Its count includes its share of the bonds, so a formally empty shell has one too.", "In our tests against measurement (in arXiv:1505.05245 and arXiv:2007.11150), r²SCAN put the d states of Zn and Cd 1.6 to 3.2 eV too high.", "Energies are from the Fermi level, and states are counted down to −12 eV, or −17 for Zn 3d and C 2p. A shell may have gaps between its marks, so its centre is a mean and needn't be a level. Weight in a distant band can pull a mark far out, and the centre too.", "Densities of states are of both spins, and are converged to about 5%, except beside narrow peaks and in dips. Those at the Fermi level are averaged over about 0.1 eV, so beside a steep edge they take in its tail.", "The rest of the states lies in shells that aren't named, such as most elements' outer s, or in no orbital, as between the atoms. Most metals' empty p shells aren't projected on, so their neighbours' counts and shares take in part of that weight.", "The remaining notes are on the crystal's structure and ground state.", "r²SCAN puts the magnetic metals Cr, Fe and Co too low in energy beside many of their compounds, so one that has been made can seem unstable, most of all where that element is among its competing phases."], "values": {"filled_shells": {"Co 3d": {"electrons_per_atom": 7.8, "centre_eV": -1.89, "lower_mark_eV": -5.2, "upper_mark_eV": -0.4}, "Zn 3d": {"electrons_per_atom": 10.0, "centre_eV": -7.28, "lower_mark_eV": -7.7, "upper_mark_eV": -6.8}, "C 2p": {"electrons_per_atom": 3.4, "centre_eV": -5.65, "lower_mark_eV": -7.6, "upper_mark_eV": -3.6}}, "states_at_the_fermi_level_per_eV_per_atom": 0.37, "mean_states_per_eV_per_atom_in_ranges_from_the_fermi_level": {"−1.5 to 0 eV": 1.31, "−0.3 to 0 eV": 0.75, "0 to 0.3 eV": 0.31, "0 to 1.5 eV": 0.31}, "shares_at_the_fermi_level_percent": {"Co 3d": 82, "C 2p": 8, "the rest": 10}, "states_at_the_fermi_level_per_eV_per_atom_of_its_element": {"Co 3d": 0.61, "Zn 3d": 0.002, "C 2p": 0.12}}, "structure": {"cell": {"a": 2.804, "c": 17.908}, "sites": [["Co", "6c", 0, 0, 0.2207], ["Zn", "3a", 0, 0, 0], ["C", "3b", 0, 0, 0.5]], "relaxed_in": "r²SCAN", "starting_structure": "a calculated one from the Alexandria database"}, "ground_state": {"method": "r²SCAN", "program": "our DFT code", "energy_above_hull_meV_per_atom": 194, "magnetic_order": "none"}, "notes_on_the_results": {"notes": ["Within 1.5 eV of the Fermi level the density of states, per eV and atom and averaged over about 0.1 eV, is highest (2.14) at −0.40 eV. It stays above half of that from −1.18 to −0.23 eV. Within 1.5 eV of the Fermi level it is lowest (0.18) at +0.45 eV."]}, "run_times": {"this_property": ["Our DFT code, r²SCAN single point with density of states (4 atoms, 15×15×15 k-mesh, 27×27×27 k-mesh for the density of states): 13 s on 16 vCPUs (Intel Xeon)."]}}